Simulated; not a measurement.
{"formula": "Ba2Cu2PtO6", "space_group": "R-3m", "property": "magnetic ground state among collinear orders", "method": {"name": "r²SCAN", "program": "dft", "known_error": "On insulators without a U in our tests, it told rightly whether a magnet has a net moment or is an antiferromagnet in 124 of 135, missed measured ordered moments by 0.4 μB on average, and gave an order to 9 of 22 that really have none. Its competing phases and elements may have used any of our builds. Put on one zero, their energies agreed within 0.13 meV per atom in nine of ten, but about one magnetic run in fifty ended in another state."}, "notes": ["The moments are spins alone, and a site's is that within a sphere whose radius is about 0.4 of its atom's shortest bond.", "The values with spin–orbit coupling rest on a further run, with no atom moved and the spins started along c. All the others leave it out.", "r²SCAN binds monovalent Cu in oxides too weakly against divalent Cu and the metal, by about 0.1 eV for each Cu atom in our test against measurement. So it makes Cu₂O unstable against CuO and Cu, though the real one is stable."], "caution": "Some of these results are doubtful; see the notes after them.", "values": {"magnetic_order": "antiferromagnetic", "kind_of_order_is_decided_in_this_method": false, "net_moment_μB_per_formula_unit": 0.0, "site_moments_μB": {"Cu": [0.48, -0.48], "Pt": [0.03, -0.03], "O": [0.12, -0.12]}, "with_spin_orbit": {"sizes_of_spin_moments_μB": {"Cu": 0.48}}, "without_it_on_the_same_k_points": {"sizes_of_spin_moments_μB": {"Cu": 0.48}}, "list_of_orders": [{"order": "the ground state's order (spins opposed in all of the Cu–Cu pairs at 2.79 Å and 2/3 at 4.22 Å)", "energy_meV_per_magnetic_atom": -2.6}, {"order": "spins opposed in none of the Cu–Cu pairs at 2.79 Å and 2/3 at 4.22 Å", "energy_meV_per_magnetic_atom": -2.4}, {"order": "parallel spins (0.2 μB on Pt)", "energy_meV_per_magnetic_atom": 0}, {"order": "spins opposed in all of the Cu–Cu pairs at 2.79 Å and none at 4.22 Å (0.2 μB on Pt)", "energy_meV_per_magnetic_atom": 1.4}]}, "structure": {"cell": {"a": 5.838, "c": 16.138}, "sites": [["Ba", "6c", 0, 0, 0.2204], ["Cu", "6c", 0, 0, 0.4091], ["Pt", "3a", 0, 0, 0], ["O", "18h", 0.1525, 0.8475, 0.0812]], "relaxed_in": "r²SCAN", "starting_structure": "a calculated one from the Alexandria database"}, "ground_state": {"method": "r²SCAN", "program": "dft", "energy_above_hull_meV_per_atom": 108}, "notes_on_the_results": {"notes": ["By their coarse meshes of k-points, the list's energies can be several meV off.", "The magnetic order is undecided, since the states that were compared may fill their orbitals differently. The values are for the one that ends lowest. Spins are opposed in all of the Cu–Cu pairs at 2.94 Å and in 2/3 at 4.16 Å.", "This is the lowest state found from 11 collinear starts. The list's distances and energies, per Cu, are from rougher runs with fewer k-points, on the structure relaxed from parallel spins. With the two compared states relaxed and with the full k-points, this state lies 37 meV per Cu below parallel spins. The list leaves out further states, from +6.2 up.", "This order drops a symmetry axis through the Pt ions, whose partly filled d level can then take a filling of its orbitals that parallel spins may have missed. So its difference from parallel spins may not be a coupling of the spins, and the order is in doubt.", "In its magnetic order, a distortion strains the crystal by up to 2.7% and shifts atoms by up to 0.06 Å, which is averaged out in the structure that is given. Before that averaging, Cu has 3 O (2 at 1.83 and 1 at 1.85 Å).", "Without a U, the gap in r²SCAN of a compound with moments on an open d shell can be several times too narrow."]}}